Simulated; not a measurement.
{"formula": "CaZr2TeO8", "space_group": "Cmmm", "property": "point defect", "of": {"defect": "Ca on Zr's site"}, "method": {"name": "r²SCAN supercell at one k-point, searched from several starting structures in PBEsol, relaxed in VASP, given its energies by single points in our DFT code, corrected for its size, and set against HSE06's band edges", "program": "VASP 6.6.1 for the supercells' structures, with our DFT code for their energies, our DFT code for the band edges and the permittivity, and pydefect 0.10.1 for the correction", "known_error": "This sort of defect wasn't checked systematically, but donors' levels deeper than 0.1 eV were 0.4 eV from measured ones on average, and anion vacancies' 0.6 eV; formation energies were 0.5 eV off for Schottky and Frenkel pairs, nearly all in halides, and a like calculation of neutral oxygen vacancies was 0.8 eV off. All those tests but the oxygen vacancies' had VASP's energies for the supercells, and not our DFT code's. The cells weren't relaxed again in our DFT code, which would usually change the energies only slightly. A capture's relaxation and emission peak are more sensitive to that."}, "notes": ["Charges from +2 to −2 were calculated, in a supercell of 48 atoms whose images lie 9.5 Å apart. There, at one mean-value k-point, away from Γ, VASP relaxed 16 defect structures with PBEsol, and then, with r²SCAN, the best at each charge that the defect held. A relaxation stops, often at its first step in the second functional, once it is predicted to gain under 4 meV more in the first or 8 meV in the second, and that gain is counted. One that runs out of steps may have up to 50 meV left. The size correction (after Kumagai and Oba) uses a static permittivity of 15.9 to 19.2 by axis.", "The remaining notes are on the crystal's structure and ground state.", "The gap in r²SCAN is typically 20 to 30% too narrow, by our tests."], "caution": "Some of these results are doubtful; see the notes after them.", "values": {"host_band_gap_eV": 3.94, "stable_charges": [0, -1, -2], "transition_levels": [{"charges": "0/-1", "above_valence_band_eV": null, "below_conduction_band_eV": null}, {"charges": "-1/-2", "above_valence_band_eV": null, "below_conduction_band_eV": null}], "formation_energy_with_fermi_level_at_valence_band_top_eV": {"+1": null, "0": null, "-1": 4.53, "-2": 5.75}, "formation_energy_with_fermi_level_in_mid_gap_eV": 1.81, "growth_for_these_energies": {"favours_the_defect": "most", "chemical_potentials_from_elements_at_0_K_eV": {"Ca": -6.13, "Zr": -9.03}, "in_equilibrium_with": ["the phases into which the crystal would decompose, in its place", "O₂ gas at 1000 K and 1 bar", "solid ZrO₂ from the Materials Project", "solid CaZrTeO₆ from our own calculations", "solid Ca₅Te₃O₁₄ from the Materials Project"]}, "opposite_growth": {"chemical_potentials_from_elements_at_0_K_eV": {"Ca": -6.3, "Zr": -9.03}, "in_equilibrium_with": ["the phases into which the crystal would decompose, in its place", "O₂ gas at 1000 K and 1 bar", "solid ZrO₂ from the Materials Project", "solid CaZrTeO₆ from our own calculations", "solid CaTe₂O₅ from the Materials Project"], "adds_to_formation_energy_eV": 0.17}, "unpaired_electrons": {"0": null, "-1": 1, "-2": 0}, "capture_of_a_carrier": {"charge_before": -1, "captures": "electron", "zero_phonon_line_eV": 2.71, "relaxation_energy_eV": 1.54, "mean_phonon_energy_meV": 56, "huang_rhys_factor": 27.4, "classical_barrier_to_nonradiative_capture_eV": 0.23, "emission_peak_if_radiative_eV": 1.18, "emission_width_at_300_K_eV": 0.78}}, "structure": {"cell": {"a": 6.759, "b": 6.889, "c": 6.605}, "sites": [["Ca", "2a", 0, 0, 0], ["Zr", "4l", 0, 0.5, 0.2442], ["Te", "2d", 0, 0, 0.5], ["O", "4i", 0, 0.3204, 0], ["O", "4j", 0, 0.285, 0.5], ["O", "8o", 0.195, 0, 0.2894]], "relaxed_in": "r²SCAN", "starting_structure": "a calculated one from the Alexandria database"}, "ground_state": {"method": "r²SCAN", "program": "our DFT code", "energy_above_hull_meV_per_atom": 63, "magnetic_order": "none"}, "notes_on_the_results": {"notes": ["Aligned by the mean electrostatic potential, HSE06's valence-band top lies 0.80 eV below r²SCAN's, and its conduction-band bottom 0.34 eV above r²SCAN's, whose gap is 2.80 eV with the supercell's settings. These values leave out spin–orbit coupling, which hardly changes the ground state's gap. Unless it is said below, a deep level stays put while those edges move, so its depth changes by that edge's shift.", "The formation energies and levels are from single points in our DFT code with r²SCAN, at the same k-point, on the structures that VASP relaxed: the perfect cell's and the defect's at charges of +1, 0, −1 and −2. The elements' energies are our DFT code's too, as the chemical potentials are. The structures, the spins, the orbitals that decide which states count and the relaxation that follows a capture are VASP's. So are r²SCAN's own gap and band edges above, and the energy by which the perfect crystal traps a carrier, which therefore compares only roughly with the energies here. Any other structure's energy is VASP's, plus the two codes' difference at the nearest of those charges.", "It isn't known whether the defect can turn positive.", "At a charge of −2, it has 6 O at 2.19 to 2.41 Å, where Zr had 6 O at 2.03 to 2.25 Å. At a charge of −1, with one unpaired electron and 88% of the atoms' spin on two O, it has 6 O at 2.18 to 2.34 Å, where Zr had 6 O at 2.03 to 2.25 Å. At a charge of 0, it has 6 O at 2.17 to 2.26 Å, where Zr had 6 O at 2.03 to 2.25 Å, and lies 0.3 Å off the site, and two O have formed a bond of 1.53 Å.", "These energies put the crystal 63 meV per atom above its competing phases of other formulas, so it is taken as level with them, which narrows the chemical potentials' range or fixes them.", "At a charge of −1 the defect can capture an electron from the conduction-band bottom, which frees 2.71 eV. The atoms then move, by 2.6 amu^½ Å in mass-weighted distance, and give 1.54 eV to phonons, so the emission peaks at 1.18 eV. Of that relaxation, 0.45 eV is the correction for the cell's size, mostly for the ions' polarisation beyond it. The motion and its forces are only those within the cell. By the forces that set off that motion, the phonons' mean energy is 56 meV, and so the Huang–Rhys factor is 27. That makes the band 0.69 eV wide at half its height in the cold, and 0.78 eV at 300 K. The two states' parabolas cross 0.23 eV up, which is the classical barrier to capture without light. Any error in HSE06's gap passes into these energies. Stiff modes rule the phonons' mean energy, so the Huang–Rhys factor is a lower bound. The electron is taken from its band's edge, though by this method it first traps itself in this crystal, by 0.45 eV, which would lower the zero-phonon line by as much. In our tests in GaN, this method's emission peaks were 0.15 to 0.9 eV too low.", "O₂ is taken as no richer than at 1000 K and 1 bar, and all else is at 0 K. With the Fermi level near enough to the conduction-band bottom its energy is below zero, so it would form until it had pushed the Fermi level back. No growth is in equilibrium with so unstable a crystal. Its own atoms' chemical potentials are on average 0.06 eV higher than those that are used, and one element's may be many times that, which would shift the formation energies, but not the levels.", "At a charge of +1, where it isn't stable, the last carriers may be the band's own, which only so small a cell holds near the defect. The charge −1 is stable by only 0.01 eV, which is within this method's error, so it may not be stable at all. This Ca has no valence electron left to give once the defect's charge is −2, so at 0 the further holes are on the host's atoms. Only the nearest neighbours are listed, so longer bonds may be left out. HSE06 often makes so wide a gap too narrow, by a few tenths of an eV or, in the widest, by over 2 eV, so levels may lie further from one edge or both than is given, and one just inside the true gap may be missed. The edges' error also passes into the formation energies of charged states, and of those with a shallow or localised carrier.", "With two or more holes, this defect may have a lower structure than the search found, since two O atoms can then bond, and not every pair was tried. So the values that this is likeliest to change aren't given, and the others are for the structures that were found."]}, "run_times": {"this_property": ["Our DFT code, r²SCAN single point (12 atoms, 72 k-points): 8 s on 4 vCPUs (Intel Xeon).", "Our DFT code, HSE06 single point (12 atoms, 64 k-points): 36 s on 16 vCPUs (Intel Xeon).", "Our DFT code, r²SCAN single point with band energies (12 atoms, 108 k-points, bands at 4 k-points): 10 s on 4 vCPUs (Intel Xeon).", "Our DFT code, r²SCAN DFPT Γ-point phonons, permittivity and Born charges with their ground state (12 atoms, 72 k-points, further k-points of its own for the field's response): 27 s on 16 vCPUs (AMD EPYC).", "pydefect, finite-size charge corrections, 18 runs: 2 to 3 s each on 4 vCPUs, summing to 43 s.", "Our DFT code, r²SCAN single point, 5 runs (48 atoms, 1 k-point): from 14 s to 68 s (spin-polarised, charged cell) on 4 vCPUs (Intel Xeon), summing to 3.6 min.", "Its runs, timed or not, include those on the perfect crystal, and any on an element, but not those behind its hull of competing phases."]}}